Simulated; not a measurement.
{"title": "HF splitting its H–F bond, from starts over SnF and O, on bare rutile SnO₂(110) (after 1 HF)", "sort": "a cation's further halogenation", "process": "chemical etching, by neutral molecules or atoms in a vacuum, with no ions, light or solvent", "equation": "*SnF + HF(g) → *SnF–F + H (on 1 O)", "notation": "A star marks an atom that is bound to the rest of the solid, a dot a dangling bond, and (g) one molecule or atom in the gas. A cation is written with every halogen that touches it, shared ones included, and without its other anions, so that isn't its valence.", "surface": "bare rutile SnO₂(110). The surface had already been through *Sn + *O + HF(g) → *Sn–F + *O–H. Each earlier step gave the lowest such product that a search found, whatever its barrier.", "molecules": ["HF, hydrogen fluoride"], "series": [{"series": "A molecule parts over two of the surface's atoms (the etchant: HF; the proton's relay: none; the earlier steps: 1 × HF on one cation; the atoms to which its halves are drawn: a cation and O)", "what_changes": "the surface and its site", "here": "bare rutile SnO₂(110); Sn and O"}, {"series": "A molecule parts over two of the surface's atoms (the etchant: HF; the proton's relay: none; the surface: bare rutile SnO₂(110); the atoms to which its halves are drawn: Sn and O; the earlier steps' gas: HF)", "what_changes": "the number of earlier steps on that atom", "here": "1"}, {"series": "A molecule parts over two of the surface's atoms (the etchant: HX; the proton's relay: none; the surface: bare rutile SnO₂(110); the earlier steps: 1 × HX on one Sn; the atoms to which its halves are drawn: Sn and O)", "what_changes": "the halogen X", "here": "F"}], "method": {"slab": "The slab was cut from the bulk crystal, with 4 trilayers, of which the lowest 2 are held. Its back is bare and relaxed. For this record DFT relaxed all but the 72 held atoms of the slab's 146 (Sn₄₈HO₉₆F), in a periodic cell of 11.71 by 11.71 Å at 70° (1.29 nm²) that is 30 Å high. The cell's sides and the held atoms' places were set beforehand, with our DFT code, another plane-wave PAW code.", "dft": "Plane-wave PAW DFT in VASP 6.6.1, with a cutoff of 500 eV, the Γ point alone, Gaussian smearing of 0.01 eV and a dipole correction. Each gas is one molecule in a box, at the same cutoff. The PAW datasets are VASP's F_GW_new, H_GW, O_GW_new and Sn_d, whose projectors are applied in real space on slabs. Structures were converged on r²SCAN+rVV10's own forces, to 0.03 eV/Å unless a doubt says otherwise, by our optimiser, in which a learned potential only chooses the next point. Each energy is then a single point from a fresh start, with its total moment held at a whole number. Where a closed shell on a slab had orbitals that polarise easily, or a narrow gap, a start with opposed moments was tried too, and a triplet if that won, if the gap was narrow or, in r²SCAN+rVV10, if one atom had filled and empty levels close together. A molecule with a small gap was tried at other total moments. Other methods began from r²SCAN+rVV10's moments, and on a slab kept an open shell's total. The lowest state is given, and that search can miss a lower one. The values in HSE06-D3(BJ), rev-vdW-DF2 and RPBE are such single points on r²SCAN+rVV10's structures, and not those methods' own minima or saddles. RPBE has no dispersion term, so can put a state that dispersion binds, as it does a large adsorbed molecule, far too high. Short launches in RPBE start each run, seed its spins, and print the charges of r²SCAN+rVV10's orbitals, which they then hold still. Their energies and forces, of which VASP can warn, aren't used. HSE06's exact exchange is on VASP's coarser grid (PRECFOCK = Fast), which by an estimate puts about 1% of such cases off by 0.02 to 0.05 eV, or over 10% of a small value.", "search": "Paths were searched with the potential PET-MAD (PET-MAD-S 1.6, learned from r²SCAN without spin), with D3(BJ) added. From 6 choices of reacting atoms it relaxed 96 poses with the bonds half made, tried to climb from 9 of them to saddles, and drove the bonds from 10 other starts, and found 8 paths, repeats included. The choices were of these sorts: over two atoms that aren't bonded; over two bonded atoms. 2 of the lowest paths were then tried in DFT. The record gives one that runs downhill from the gas if there is one, and otherwise the lowest, preferring those without side reactions. Each saddle has a negative curvature in DFT, and was followed down on both sides. A lower path, or another reaction altogether, may exist. Any barrier between the gas and the path's start wasn't searched for in DFT. Beside those counts, a second search from 28 new starts, with another learned potential, offered DFT one further path. The path that is given came from it.", "zero_point_terms": "They are harmonic, from the vibrations of 12 atoms at and around the reacting bonds, with all the others held. DFT's are from central differences of 0.03 Å, which soften the turning of an X–H, so that a free H₂'s or HF's reads up to about 200i cm⁻¹. "}, "known_errors": ["This sort of step hasn't been checked against measurements. Where 17 saddles from the same search were set against experiments, mostly for small molecules on silicon and metals, r²SCAN+rVV10's energy from the gas was off by 0.38 eV on average (70% of their mean size), and too low in 16. These checks, and any counts of repeated searches, are from calculations in our DFT code, another code. The quickest 26 of 28 steps that were searched afresh in both codes had the same sort of outcome, though in one a search found only a part of the path. Their r²SCAN+rVV10 barriers and other energies differed by a mean 0.018 eV (under 2%), and by at most 0.05 eV but for two reaction energies (0.13 and 0.28 eV), whose searches probably found different products. The other 2 weren't compared.", "In a random 44 steps with a whole barrier, a harder search from another seed moved that by a mean 0.04 eV (3%), and lowered no highest saddle by over 0.05 eV, but in two it found only a barrier 0.3 or 0.5 eV (5 or 48%) higher. Of eight with a partial or stray path, it lowered one by 1.05 eV (75% of those barriers' mean). Of 11 with no barrier, it gave a saddle in one. ", "Energies are electronic ones, extrapolated to no smearing, with no zero-point, thermal or entropy terms and no spin–orbit coupling. They hold for this slab and coverage, and the slab's size wasn't varied for this case.", "A surface that earlier steps prepared may not be in its lowest form. "], "doubts": ["Binding on this face changes with the number of layers. On the bare slab, split water is bound about 0.1 eV (6%) more weakly than with five or six.", "Some of these results are doubtful; see the notes after them."], "reacting_bonds": {"mechanism_searched": "The molecule's F goes to Sn. Its H is drawn towards O, but may end elsewhere.", "site_and_mechanism": "over two atoms that aren't bonded", "bonds_to_form": ["Sn115–F147"], "bonds_to_break": ["F147–H148"], "pairs_that_the_search_drew_together": ["O139–H148"]}, "outcome": "One saddle was found on the path.", "values": [{"quantity": "barrier", "definition": "The energy of the saddle less that of the adsorbed complex. The path itself starts 0.73 eV above the latter, and no barrier between those two was calculated.", "eV": {"r²SCAN+rVV10": 0.85, "HSE06-D3(BJ)": 0.85, "rev-vdW-DF2": 0.77, "RPBE": 0.76}, "agreement": "The slab's 3 methods with dispersion span 0.08 eV, or 9% of r²SCAN+rVV10's value.", "zero_point_term_to_add_eV": {"r²SCAN+rVV10": 0.01}}, {"quantity": "saddle's energy from the gas", "definition": "The energy of the saddle less that of the reactants apart. It's negative where the saddle lies below the gas's level.", "eV": {"r²SCAN+rVV10": -0.35, "HSE06-D3(BJ)": -0.2, "rev-vdW-DF2": -0.23, "RPBE": 0.21}, "agreement": "The slab's 3 methods with dispersion agree on the sign, and span 0.15 eV, or 43% of r²SCAN+rVV10's value. RPBE, without dispersion, has the opposite sign to r²SCAN+rVV10.", "zero_point_term_to_add_eV": {"r²SCAN+rVV10": 0.07}}, {"quantity": "reverse barrier", "definition": "The energy of the saddle less that of the path's end.", "eV": {"r²SCAN+rVV10": 0.2, "HSE06-D3(BJ)": 0.14, "rev-vdW-DF2": 0.21, "RPBE": 0.26}, "agreement": "The slab's 3 methods with dispersion span 0.07 eV, or 35% of r²SCAN+rVV10's value.", "zero_point_term_to_add_eV": {"r²SCAN+rVV10": -0.03}}, {"quantity": "adsorption energy", "definition": "The energy of the adsorbed complex less that of the reactants apart. It's negative where the gas binds, before it reacts. Only places near the reacting sites were searched.", "eV": {"r²SCAN+rVV10": -1.2, "HSE06-D3(BJ)": -1.05, "rev-vdW-DF2": -0.99, "RPBE": -0.55}, "agreement": "The slab's 3 methods with dispersion agree on the sign, and span 0.21 eV, or 17% of r²SCAN+rVV10's value. RPBE, without dispersion, has the same sign as r²SCAN+rVV10.", "zero_point_term_to_add_eV": {"r²SCAN+rVV10": 0.06}}, {"quantity": "reaction energy", "definition": "The energy of the path's end less that of the reactants apart. It's negative where the step releases energy. The product is the minimum in which this path ends, and may not be the lowest.", "eV": {"r²SCAN+rVV10": -0.55, "HSE06-D3(BJ)": -0.34, "rev-vdW-DF2": -0.44, "RPBE": -0.05}, "agreement": "The slab's 3 methods with dispersion agree on the sign, and span 0.21 eV, or 38% of r²SCAN+rVV10's value. RPBE, without dispersion, has the same sign as r²SCAN+rVV10.", "zero_point_term_to_add_eV": {"r²SCAN+rVV10": 0.1}}], "rate_constants": {"about": "log₁₀ of rates in s⁻¹ over one saddle at one site, by harmonic transition-state theory. Each takes its method's energies, and r²SCAN+rVV10's quantum vibrations of the atoms that the zero-point terms cover, with those under 50 cm⁻¹ raised to that. The spread is that of the methods with dispersion. It isn't the whole error, since tunnelling, other paths, anharmonic motion and the other atoms' entropy are left out. None is given where a barrier is too low for the theory, or from a molecule that the method binds by under 3kT. They haven't been checked against measurements, and aren't rates of growth or etching.", "tables": [{"of": "From the gas over the saddle. It's for a free site and an ideal gas at 1 Torr, and holds while adsorbed molecules mostly desorb again. None is given where they would mostly fill the site.", "rates": [{"celsius": 250, "log10_per_second": {"r²SCAN+rVV10": null, "HSE06-D3(BJ)": 3.8, "rev-vdW-DF2": 4.1, "RPBE": -0.1}}, {"celsius": 600, "log10_per_second": {"r²SCAN+rVV10": 4.0, "HSE06-D3(BJ)": 3.2, "rev-vdW-DF2": 3.4, "RPBE": 0.8}, "spread_in_decades": 0.8}]}, {"of": "From the adsorbed complex over the saddle. The molecule can desorb instead, so this doesn't rank gases by how readily they react.", "rates": [{"celsius": 25, "log10_per_second": {"r²SCAN+rVV10": -1.8, "HSE06-D3(BJ)": -1.9, "rev-vdW-DF2": -0.4, "RPBE": -0.4}, "spread_in_decades": 1.5}, {"celsius": 250, "log10_per_second": {"r²SCAN+rVV10": 4.5, "HSE06-D3(BJ)": 4.5, "rev-vdW-DF2": 5.3, "RPBE": 5.3}, "spread_in_decades": 0.8}, {"celsius": 600, "log10_per_second": {"r²SCAN+rVV10": 7.9, "HSE06-D3(BJ)": 7.8, "rev-vdW-DF2": 8.3, "RPBE": 8.4}, "spread_in_decades": 0.5}]}, {"of": "Backwards from the path's end over the saddle.", "rates": [{"celsius": 25, "log10_per_second": {"r²SCAN+rVV10": 9.7, "HSE06-D3(BJ)": 10.7, "rev-vdW-DF2": 9.5, "RPBE": 8.7}, "spread_in_decades": 1.2}, {"celsius": 250, "log10_per_second": {"r²SCAN+rVV10": 11.0, "HSE06-D3(BJ)": 11.6, "rev-vdW-DF2": 10.9, "RPBE": 10.4}, "spread_in_decades": 0.7}, {"celsius": 600, "log10_per_second": {"r²SCAN+rVV10": 11.6, "HSE06-D3(BJ)": 12.0, "rev-vdW-DF2": 11.6, "RPBE": 11.3}, "spread_in_decades": 0.4}]}]}, "notes": ["A separate search over sites and conformers found no product of this equation alone that lies more than 0.05 eV below this path's."], "states": {"about": "All of these are r²SCAN+rVV10's, unless a key names another method. An atom's number is its place in the cell, and a bonded neighbour is any atom within about 1.3 times the sum of the covalent radii, which at a saddle can be a mere contact. Energies count from the surface before the step, with any arriving gas far away. An imaginary wavenumber is from DFT's curvature along a direction that the optimiser's model gave, so its size is roughly a lower limit. Stiff vibrations are the harmonic ones above 1300 cm⁻¹, of the atoms around the reacting bonds alone. A slab's gap and edges are those of the whole thin slab at its k-points, surface states and underside included, so they aren't the material's own. Where a molecule has no bound empty level, its LUMO is a state of its box. The dipole is the whole cell's, and is positive where its positive end is on top. Bader's charges are from VASP's smooth valence density, in basins that critic2 found, and in tests lay up to 0.23 e from those of our DFT code (about 6% of Si's, and 10% of H's). ", "in_order": [{"state": "the surface before the step", "is": "a minimum", "bonded_neighbours_Å": {"Sn115": "F145 1.97, O138 2.07, O133 2.07, O103 2.09, O127 2.09, O132 2.09", "O139": "Sn121 1.98, Sn126 1.98"}, "bader_charges_e": {"Sn115": 2.6, "O139": -1.19}, "gap_eV": {"r²SCAN+rVV10": 1.44, "HSE06-D3(BJ)": 2.42}, "band_edges_from_the_vacuum_eV": {"r²SCAN+rVV10": {"highest_filled": -7.88, "lowest_empty": -6.44}, "HSE06-D3(BJ)": {"highest_filled": -8.71, "lowest_empty": -6.29}}, "dipole_e_Å": -0.06}, {"state": "the arriving gas", "is": "a molecule of HF", "lengths_Å": {"F147–H148": 0.92}, "stiff_vibrations_per_cm": [4055], "bonded_neighbours_Å": {"F147": "H148 0.92", "H148": "F147 0.92"}, "bader_charges_e": {"F147": -0.77, "H148": 0.77}, "homo_lumo_gap_eV": {"r²SCAN+rVV10": 9.72, "HSE06-D3(BJ)": 10.73}}, {"state": "the adsorbed complex", "is": "a minimum off the path, the lowest that was found with the gas whole, which may lie at another site", "energy_eV": -1.2, "lengths_Å": {"F147–H148": 1.06, "F147–Sn120": 2.16, "H148–F145": 1.3}, "stiff_vibrations_per_cm": [1863], "bonded_neighbours_Å": {"Sn120": "O138 2.04, O108 2.04, O131 2.06, O132 2.06, O137 2.06, F147 2.16", "F145": "Sn115 2.08", "F147": "H148 1.06, Sn120 2.16", "H148": "F147 1.06"}, "bader_charges_e": {"Sn120": 2.58, "F145": -0.75, "F147": -0.76, "H148": 0.76, "sum over the atoms from the gas": -0.01}, "gap_eV": {"r²SCAN+rVV10": 1.45, "HSE06-D3(BJ)": 2.44}, "dipole_e_Å": 0.11, "other_bonds_since_the_reactants": "Sn120–F147 formed"}, {"state": "the path's start", "is": "a minimum", "energy_eV": -0.46, "lengths_Å": {"Sn115–F147": 4.62, "F147–H148": 0.95, "O139–H148": 1.6}}, {"state": "the saddle", "is": "a saddle", "energy_eV": -0.35, "lengths_Å": {"Sn115–F147": 2.62, "F147–H148": 1.01, "O139–H148": 1.38}, "angles_deg": {"H148–F147–Sn115": 106}, "stiff_vibrations_per_cm": [2370], "bonded_neighbours_Å": {"Sn115": "F145 1.99, O133 2.07, O138 2.07, O127 2.10, O132 2.10, O103 2.20", "O139": "Sn126 2.02, Sn121 2.02", "F147": "H148 1.01", "H148": "F147 1.01"}, "bader_charges_e": {"Sn115": 2.61, "O139": -1.23, "F147": -0.81, "H148": 0.74, "sum over the atoms from the gas": -0.07}, "gap_eV": {"r²SCAN+rVV10": 1.45, "HSE06-D3(BJ)": 2.43}, "dipole_e_Å": -0.14}, {"state": "the path's end", "is": "a minimum", "energy_eV": -0.55, "lengths_Å": {"Sn115–F147": 2.03, "F147–H148": 1.45, "O139–H148": 1.01}, "stiff_vibrations_per_cm": [2851], "bonded_neighbours_Å": {"Sn115": "F147 2.03, F145 2.03, O132 2.11, O127 2.11, O133 2.11, O138 2.11, O103 2.57", "O139": "H148 1.01, Sn121 2.09, Sn126 2.09", "F147": "Sn115 2.03", "H148": "O139 1.01"}, "bader_charges_e": {"Sn115": 2.63, "O139": -1.3, "F147": -0.75, "H148": 0.71, "sum over the atoms from the gas": -0.04}, "gap_eV": {"r²SCAN+rVV10": 1.42, "HSE06-D3(BJ)": 2.4}, "dipole_e_Å": -0.02, "other_bonds_since_the_reactants": "O103–Sn115 parted"}]}, "structures": {"about": "Positions in Å of the reacting groups and the atoms that hold them, with the vacuum along +z. The minima and saddles are r²SCAN+rVV10's. The slab is periodic in its plane, so two bonded atoms may be printed a cell apart.", "the path's start": "O103 9.80 2.73 15.42; Sn115 9.76 2.78 17.51; Sn121 13.01 0.95 17.72; Sn126 10.37 -0.90 17.72; O127 10.39 4.77 17.38; O132 7.68 2.88 17.39; O133 11.83 2.68 17.61; O138 9.15 0.81 17.61; O139 11.71 0.00 18.89; F145 9.50 3.16 19.41; F147 11.12 0.54 21.31; H148 11.36 0.34 20.41", "the saddle": "O103 9.79 2.74 15.48; Sn115 9.76 2.78 17.67; Sn121 13.02 0.94 17.69; Sn126 10.37 -0.91 17.69; O127 10.39 4.77 17.41; O132 7.67 2.87 17.41; O133 11.82 2.67 17.63; O138 9.16 0.81 17.63; O139 11.78 -0.11 18.88; F145 9.23 3.55 19.43; F147 10.56 1.65 19.90; H148 11.11 0.85 19.62", "the path's end": "O103 9.78 2.75 15.46; Sn115 9.78 2.75 18.02; Sn121 13.05 0.96 17.64; Sn126 10.35 -0.94 17.64; O127 10.39 4.72 17.58; O132 7.72 2.86 17.58; O133 11.84 2.65 17.58; O138 9.17 0.78 17.58; O139 11.78 -0.10 18.91; F145 9.10 3.73 19.67; F147 10.46 1.78 19.67; H148 11.29 0.60 19.45"}, "notes_on_the_results": {"doubts": ["The path's start lies 0.73 eV above the adsorbed complex. No path up to it was converged, so a higher saddle may lie there.", "One of the potential's lowest adsorbed complexes reacted as DFT relaxed it, by this step or another, so there may be a way with no barrier."]}, "run_times": ["search for the lowest product with the learned potential PET-MAD and D3(BJ), 2 runs (146 to 148 atoms): 432 to 924 s each on 16 vCPUs (AMD EPYC, Intel Xeon).", "r²SCAN+rVV10 relaxation in VASP, with the learned potential PET-MAD choosing the steps (144 atoms): 1,036 s on 16 vCPUs (AMD EPYC).", "r²SCAN+rVV10 single point in VASP, after a rough start in RPBE, 9 runs (144 to 148 atoms): 354 to 854 s each on 32 vCPUs (AMD EPYC, Intel Xeon).", "r²SCAN+rVV10 relaxation of a molecule in VASP, with the learned potential PET-MAD choosing the steps (2 atoms): 112 s on 8 vCPUs (AMD EPYC).", "r²SCAN+rVV10 single point of a molecule in VASP, after a rough start in RPBE (2 atoms): 94 s on 8 vCPUs (AMD EPYC).", "r²SCAN+rVV10 relaxation in VASP, with the learned potential PET-MAD choosing the steps, 5 runs (146 to 148 atoms): 467 to 4,061 s each on 32 vCPUs (AMD EPYC, Intel Xeon).", "relaxations with the learned potential PET-MAD and D3(BJ) (146 atoms): 402 s on 8 vCPUs (AMD EPYC).", "search for the step's paths with the learned potential PET-MAD and D3(BJ) (148 atoms): 2,690 s on 16 vCPUs (AMD EPYC).", "starts for a second search with the learned potential PET-MAD and D3(BJ) (148 atoms): 255 s on 8 vCPUs (AMD EPYC).", "searches for saddles and their ends with a learned potential, and not DFT (148 atoms): 77 s on one shared H100.", "single points on a second search's paths with the learned potential PET-MAD and D3(BJ) (148 atoms): 95 s on 4 vCPUs (AMD EPYC).", "r²SCAN+rVV10 search for saddles and their ends in VASP, with the learned potential PET-MAD choosing the steps (148 atoms): 7,132 s on 32 vCPUs (AMD EPYC).", "rev-vdW-DF2 single point of a molecule in VASP, after a rough start in RPBE (2 atoms): 34 s on 8 vCPUs (AMD EPYC).", "RPBE single point of a molecule in VASP, after a rough start in RPBE (2 atoms): 20 s on 8 vCPUs (AMD EPYC).", "HSE06-D3(BJ) single point of a molecule in VASP, after a rough start in RPBE (2 atoms): 30 s on 8 vCPUs (AMD EPYC).", "rev-vdW-DF2 single point in VASP, after a rough start in RPBE, 4 runs (146 to 148 atoms): 794 to 1,243 s each on 16 vCPUs (AMD EPYC, Intel Xeon).", "RPBE single point in VASP, after a rough start in RPBE, 4 runs (146 to 148 atoms): 827 to 1,792 s each on 16 vCPUs (AMD EPYC, Intel Xeon).", "HSE06-D3(BJ) single point in VASP, after a rough start in RPBE, 4 runs (146 to 148 atoms): 1,384 to 2,581 s each on 32 vCPUs (AMD EPYC, Intel Xeon).", "r²SCAN+rVV10 force constants by finite differences in VASP, 4 runs (146 to 148 atoms): 7,772 to 18,849 s each on 32 vCPUs (AMD EPYC, Intel Xeon).", "r²SCAN+rVV10 force constants by finite differences in VASP (2 atoms): 263 s on 8 vCPUs (AMD EPYC)."]}